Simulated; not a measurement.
{"formula": "C4H12F2Ga2N2O8P2", "space_group": "P-1", "property": "relaxed structure and formation energy", "method": {"name": "r²SCAN+rVV10", "program": "dft", "known_error": "On molecular and organic crystals with hydrogen in our tests, none with a Hubbard U, it put 14 formation energies 0.1 eV per atom below their measured enthalpies, and made volumes 5% too small, on average. Its competing phases and elements may have used any of our builds. Put on one zero, their energies agreed within 0.13 meV per atom in nine of ten, but about one magnetic run in fifty ended in another state."}, "notes": ["A learned potential took the relaxation's first steps, and DFT finished it. No distortion of lower symmetry was looked for, except any that an order of spins or orbitals brings, so the crystal may be unstable against one.", "The hull is built from a list of measured and predicted phases of these elements, in the same method. Most of those were relaxed by a learned potential and then loosely by DFT, which in a few left the potential's cell as it was.", "The formation energy leaves out zero-point energy, which matters with so much hydrogen, and in our tests those of compounds rich in N–H bonds lay 0.06 to 0.19 eV per atom below their measured enthalpies.", "An organic compound can lie far above the hull and still keep, since its bonds change only over high barriers.", "The groups are judged by their atoms' distances, and leave out bonds to metals.", "A label such as H1 counts that element's sites, in the structure's order.", "Our list of phases has no other structure of this formula, so none was compared.", "The gap in r²SCAN+rVV10 is typically 20 to 30% too narrow, by our tests."], "structure": {"cell": {"a": 5.037, "b": 6.295, "c": 8.88, "alpha": 77.1, "beta": 79.74, "gamma": 89.31}, "sites": [["N", "2i", 0.1438, 0.4997, 0.3458], ["H", "2i", -0.0072, 0.4652, 0.2889], ["H", "2i", 0.07, 0.8358, 0.2949], ["H", "2i", 0.1974, 0.1664, 0.438], ["H", "2i", 0.2627, 0.7487, 0.4449], ["H", "2i", 0.3235, 0.5154, 0.2656], ["H", "2i", 0.3396, 0.3477, 0.5295], ["Ga", "2i", 0.3335, 0.8061, 0.8571], ["C", "2i", 0.0897, 0.7087, 0.3972], ["C", "2i", 0.1642, 0.3148, 0.4809], ["P", "2i", 0.2383, 0.2746, 0.9371], ["O", "2i", 0.0712, 0.7531, 0.0378], ["O", "2i", 0.3183, 0.2558, 0.0994], ["O", "2i", 0.3165, 0.5002, 0.8265], ["O", "2i", 0.381, 0.111, 0.8499], ["F", "2i", 0.2653, 0.8763, 0.6593]], "relaxed_in": "r²SCAN+rVV10", "before_relaxation": {"source": "a measured one from the Crystallography Open Database", "space_group": "P-1", "cell": {"a": 5.112, "b": 6.345, "c": 8.981, "alpha": 77.04, "beta": 79.62, "gamma": 89.71}, "sites": [["N", "2i", 0.1424, 0.4941, 0.3477], ["H", "2i", 0.0107, 0.4621, 0.3012], ["H", "2i", 0.0715, 0.8174, 0.3039], ["H", "2i", 0.1864, 0.1801, 0.4518], ["H", "2i", 0.2397, 0.7473, 0.4359], ["H", "2i", 0.296, 0.5064, 0.2787], ["H", "2i", 0.3107, 0.3434, 0.5299], ["Ga", "2i", 0.3222, 0.8032, 0.8597], ["C", "2i", 0.0904, 0.7056, 0.3943], ["C", "2i", 0.1593, 0.3151, 0.4849], ["P", "2i", 0.24, 0.2729, 0.9387], ["O", "2i", 0.0655, 0.7427, 0.0344], ["O", "2i", 0.3239, 0.2433, 0.0982], ["O", "2i", 0.3313, 0.4957, 0.8318], ["O", "2i", 0.3629, 0.1082, 0.8497], ["F", "2i", 0.2712, 0.864, 0.6636]]}}, "values": {"formation_energy_eV_per_atom": -1.228, "energy_above_hull_meV_per_atom": 65, "cohesive_energy_eV_per_atom": 4.55, "band_gap_eV": 5.54, "gap_is_direct": true, "least_direct_gap_eV": 5.54, "density_g_per_cm3": 2.8, "volume_Å3_per_atom": 8.44, "magnetic_order": "none", "covalent_groups_of_non_metals_per_formula_unit": {"C4H12N2": 1, "PO4": 2}, "dimensions_of_bonding": 2, "is_polar": false, "nearest_neighbours_Å": {"N–H": 1.03, "H–C": 1.09, "P–O": 1.52, "Ga–F": 1.81}, "neighbours": {"N": "2 H at 1.03 and 1.04 Å (107° apart) and 2 C at 1.49 Å (C–N–C 112°)", "H1 and H5": "1 N at 1.03 to 1.04 Å, facing 1 O at 1.86 to 2.00 Å (N–H···O 162 to 163°)", "H2, H3, H4 and H6": "1 C at 1.09 Å", "Ga": "1 F at 1.81 Å and 4 O at 1.86 to 2.01 Å [GaFO₄ trigonal bipyramid]", "C1 and C2": "2 H at 1.09 Å (108 to 109° apart), 1 N at 1.49 Å and 1 C at 1.51 Å (N–C–C 110°)", "P": "4 O (1 at 1.52, 2 at 1.54 and 1 at 1.55 Å)", "O1, O2, O3 and O4": "1 P at 1.52 to 1.55 Å and 1 Ga at 1.86 to 2.01 Å (P–O–Ga 125 to 136°)", "F": "1 Ga at 1.81 Å"}, "lowest_mixture_of_other_formulas": [{"formula": "(NH4)3Ga2(PO4)3", "space_group": "C2/c", "share_of_atoms": 0.5, "formation_energy_eV_per_atom": -1.506, "structure_is_from": "the Materials Project"}, {"formula": "CH4", "space_group": "I-43m", "share_of_atoms": 0.156, "formation_energy_eV_per_atom": -0.258, "structure_is_from": "the Materials Project"}, {"formula": "NH4GaF4", "space_group": "P4_2/mbc", "share_of_atoms": 0.156, "formation_energy_eV_per_atom": -1.795, "structure_is_by_analogy": true}, {"formula": "GaPO4", "space_group": "P3_121", "share_of_atoms": 0.094, "formation_energy_eV_per_atom": -2.347, "structure_is_from": "the Materials Project"}, {"formula": "C", "share_of_atoms": 0.094}], "energy_above_that_mixture_meV_per_atom": 65}, "measured": ["Measured at 293 K: a = 5.112 Å, b = 6.345 Å, c = 8.981 Å, α = 77.04°, β = 79.62° and γ = 89.71° (European Journal of Solid State and Inorganic Chemistry 31, 605, 1994; COD 4030687). The relaxed volume is 3.3% smaller. In the measured cell, the relaxed fractional coordinates put every atom but H within 0.10 Å of its measured place, and every H within 0.17 Å. A measured place of H is often rough, above all where it was found with X-rays, which hardly see H and put it too near the atom that it is bonded to.", "Measured: volume 8.72 Å³/atom (293 K, diffraction)."], "notes_on_the_results": {"notes": ["Through its 4 O and 1 F, Ga shares corners with 4 P. Through its 4 O, P shares corners with 4 Ga. That count leaves out N and C.", "The strongest bonds, judged by their lengths, form layers and separate C₄H₁₂N₂ groups, and the shortest contact between those is H–O at 1.86 Å. Between atoms other than H it is N–O at 2.87 Å.", "The formation energy is relative to N₂ molecules, H₂ molecules, α-Ga, graphite, black P (measured enthalpies usually start from red P or else from white P, which lies higher), O₂ molecules and F₂ molecules.", "The relaxed crystal is itself among the listed phases, and the Materials Project or the COD lists a sample in its space group.", "No moments survive from a start with parallel spins.", "The band gap is direct, at Γ. The valence bands are as high at the zone-boundary point k = (0, 0, 0.5), to within 0.01 eV. Here k is in the reciprocal axes of the conventional cell."]}, "run_times": {"relaxation_and_ground_state": ["The learned potential PET-MAD, first guess at the structure, which DFT may not use (32 atoms): 23 s on 4 vCPUs (AMD EPYC).", "r²SCAN+rVV10 single point (32 atoms, 36 k-points, spin-polarised): 11 s on 16 vCPUs (AMD EPYC).", "r²SCAN+rVV10 relaxation, 2 runs (32 atoms): 18 s (160 k-points, 2 steps) and 20 s (36 k-points, 11 steps) on 16 vCPUs (AMD EPYC).", "r²SCAN+rVV10 single point with band energies, 2 runs (32 atoms, 40 k-points): 8 s (bands at 21 k-points) and 14 s (bands at 100 k-points) on 16 vCPUs (AMD EPYC).", "Together these used 20 vCPU-minutes."]}}